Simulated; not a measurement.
{"material": "amorphous SiO₂/largely crystalline HfO₂ with an oxide layer of 75% P and 25% La", "family": "dipole layers between amorphous silica and largely crystalline hafnia", "design": {"dopant": "La", "codopant": "P", "share": 75}, "added_cations_1e14_per_cm2": {"La": 1.81, "P": 5.44}, "method": "Learned potentials made this structure. NEP89 quenched the two films, and PET-MAD relaxed them, and then, with every mass set to 25 u, melted the middle of the stack at 5000 K, held it at 3200 K for 4.5 ps, cooled it to 1400 K in 9 ps and then to 100 K, and relaxed it. r²SCAN at 500 eV (PAW, Γ point, dipole correction) then relaxed it for up to 12 steps, towards 0.12 eV/Å. Atoms tagged 0 stayed where the potentials put them, and those tagged 2 moved as one body. The undoped stacks' and crystalline oxides' values were calculated beforehand in the DFT code, with the same PAW files. A threshold shift is the vacuum step of a blank, which is the same stack with a layer of HfO₂, less this stack's. In trials with P alone, no chain of bonds joined the silica to the hafnia in 3 of 16 cells. The shift of such a cell is that of two separate faces with the oxide between them, and not of a bonded gate stack.", "check_against_measurements": "This method missed its check: for six elements, differences between mean shifts were 0.32 V off, where 0.25 was allowed and predicting no change gives 0.44. That supports a large change's direction, and not its size. The other quantities are unchecked. No measured shift was compared for P.", "limits": "There is no silicon channel, gate metal or fixed charge, and the layer was put at the interface by hand. The potentials have no explicit long-range electrostatics. PET-MAD's energies favour large dipoles more than r²SCAN's do, so it probably exaggerates differences between layers. The slab's free faces can set its gap. The melt's height is fixed by an assumed volume for each oxide, which the added thickness mostly repeats.", "note": "This is one small glass. Its step scatters from glass to glass by 0.6 to 1.2 V, depending on the layer, so only the mean of many is a prediction. A state's shares are as the DFT code divides it among the atoms, and another division would give other shares.", "zero_of_the_shifts": "The blank only adds HfO₂ to HfO₂, which should shift nothing, yet its vacuum step lies 0.26 ± 0.05 V from that of the stack with no layer, for an unknown cause. So the zero of these shifts is unsure by about that much, and those from the blank were mostly more negative than the measured ones.", "threshold_shift_of_all_cells_V": {"mean": -0.51, "standard_error": 0.103, "cells": 127, "mean_from_the_stack_with_no_layer": -0.246}, "r2SCAN": {"vacuum_step_hafnia_less_silica_eV": -0.396, "slab_gap_eV": 3.931, "highest_filled_state_shares": {"O": 0.94, "Si": 0.0, "Hf": 0.0, "P": 0.04, "La": 0.01}, "lowest_empty_state_shares": {"O": 0.41, "Si": 0.0, "Hf": 0.59, "P": 0.0, "La": 0.0}, "threshold_shift_V": -1.281, "largest_force_left_eV_per_angstrom": 0.901, "dopants": {"La": {"effective_coordination_number": 4.15, "oxygen_bond_angstrom": 2.357, "share_of_its_oxygens_on_Si": 0.22, "share_of_its_oxygens_on_Hf": 0.22}, "P": {"effective_coordination_number": 3.93, "oxygen_bond_angstrom": 1.54, "share_of_its_oxygens_on_Si": 0.25, "share_of_its_oxygens_on_Hf": 0.5}}, "Si_O_Si_bridges": 44, "oxygens_on_one_Si": 8, "O_O_bonds": 0}, "structure_from_the_learned_potentials": {"cell_angstrom": [10.5, 10.5, 30.0], "elements": "O O O O Si O O Si Si Si O O Si O O O O Si Si O O O O O Si Si O Si O O O O O Si Si Si O Si Si Si Si O O O O O O Si O O O O O O O O O O Si Si Si O O Si O O Si O O O Si O O O Hf O O Hf O O O Hf O O Hf O Hf Hf O O O O Hf Hf Hf O O O Hf Hf O O O O O O O Hf Hf Hf Hf O O Hf Hf O O O O Hf O O Hf Hf O Hf O Hf O O O Hf O O O O O O Hf O O O O O O P O O O O O O O La O O P La O O O P P O O P P O O O", "tags": "01001011111001110110111010011010100000000111001001101010000100000110111021211212122221222112111221122222221111111222111112112112121212122222121111111111111111111111111111", "positions_angstrom": [[6.782, 2.084, 7.395], [10.206, 7.444, 12.61], [2.41, 1.189, 8.192], [6.141, 0.869, 5.155], [0.742, 6.457, 11.819], [6.708, 7.78, 6.424], [4.76, 7.807, 11.787], [0.161, 1.936, 10.854], [10.288, 4.561, 9.542], [6.145, 8.594, 11.587], [6.411, 4.016, 10.49], [4.824, 8.987, 5.276], [7.979, 6.825, 6.842], [5.046, 2.158, 11.838], [4.356, 5.929, 10.147], [9.129, 8.453, 10.532], [10.348, 5.186, 8.077], [2.483, 0.38, 9.633], [7.987, 7.675, 9.68], [9.706, 1.882, 7.798], [1.473, 0.999, 10.724], [7.435, 8.038, 12.425], [7.64, 6.168, 10.331], [5.014, 4.557, 7.592], [4.592, 0.583, 11.875], [10.426, 5.354, 6.462], [1.465, 5.712, 6.01], [2.436, 5.416, 13.821], [2.137, 9.348, 9.22], [2.702, 5.34, 8.287], [0.619, 3.258, 9.95], [10.083, 3.88, 5.905], [10.166, 2.336, 12.309], [9.359, 0.531, 8.632], [7.016, 2.098, 5.782], [4.957, 0.007, 5.883], [5.346, 5.989, 5.334], [6.513, 0.741, 8.252], [1.21, 9.049, 7.915], [5.143, 7.518, 5.943], [9.977, 2.309, 6.251], [6.585, 8.439, 9.988], [9.164, 7.922, 16.453], [0.035, 5.804, 10.543], [9.336, 6.486, 5.966], [7.905, 10.429, 8.27], [3.876, 0.307, 10.436], [2.366, 6.455, 7.16], [0.948, 1.643, 5.916], [5.906, 10.145, 11.94], [6.118, 1.448, 9.654], [7.331, 5.355, 7.031], [9.306, 9.769, 13.083], [8.602, 1.874, 5.442], [4.137, 3.411, 9.631], [1.222, 7.476, 7.706], [6.362, 3.542, 5.382], [3.753, 7.246, 6.806], [2.174, 0.802, 6.596], [3.745, 6.616, 11.497], [5.979, 4.816, 6.312], [10.334, 9.829, 8.191], [5.356, 10.391, 7.481], [4.13, 4.898, 8.908], [1.809, 9.721, 6.568], [2.181, 7.084, 11.35], [5.406, 2.721, 10.363], [3.577, 0.885, 5.776], [9.47, 1.042, 10.149], [1.108, 5.301, 12.913], [8.995, 8.513, 12.172], [8.545, 7.534, 8.161], [7.793, 5.584, 23.018], [6.095, 9.45, 20.234], [2.541, 6.703, 23.315], [2.293, 6.862, 21.123], [8.587, 4.151, 19.703], [9.543, 1.451, 23.316], [1.434, 9.734, 20.599], [7.791, 8.11, 22.826], [10.345, 7.58, 18.623], [4.291, 4.119, 24.415], [4.283, 2.862, 22.832], [6.041, 8.075, 24.778], [2.541, 1.454, 23.316], [9.448, 9.457, 20.388], [6.043, 6.701, 23.31], [4.29, 9.368, 24.413], [2.544, 5.269, 24.845], [9.613, 2.81, 16.798], [0.874, 5.062, 19.481], [0.788, 8.109, 22.829], [7.694, 8.353, 20.706], [3.408, 1.225, 17.223], [6.684, 5.41, 19.249], [6.044, 5.267, 24.838], [0.789, 2.86, 22.834], [9.75, 1.786, 21.232], [7.87, 2.612, 20.725], [6.042, 1.452, 23.315], [9.542, 2.824, 24.786], [2.539, 8.076, 24.784], [6.041, 0.016, 24.841], [2.542, 0.018, 24.842], [4.291, 0.337, 23.023], [7.791, 2.859, 22.831], [6.145, 3.954, 20.507], [10.001, 4.273, 18.261], [4.418, 2.896, 20.748], [1.199, 3.382, 20.824], [3.187, 9.531, 19.508], [8.026, 1.169, 19.405], [6.505, 1.398, 17.22], [0.791, 9.365, 24.414], [7.792, 9.364, 24.412], [9.542, 0.014, 24.843], [6.875, 2.96, 15.306], [2.804, 5.293, 17.31], [4.5, 10.117, 18.09], [0.025, 0.498, 19.661], [9.448, 6.952, 21.242], [7.792, 0.335, 23.024], [2.911, 5.986, 19.311], [6.101, 0.592, 19.097], [9.541, 8.073, 24.781], [0.564, 7.884, 20.603], [3.014, 4.308, 20.555], [7.793, 4.118, 24.411], [4.825, 5.927, 18.989], [9.541, 5.267, 24.84], [2.52, 7.904, 18.792], [0.792, 4.116, 24.418], [2.516, 1.882, 21.166], [6.04, 2.827, 24.783], [6.039, 1.538, 21.144], [0.792, 0.333, 23.023], [0.794, 5.582, 23.025], [2.54, 2.826, 24.788], [9.544, 6.7, 23.312], [4.283, 8.112, 22.829], [2.09, 0.382, 18.588], [4.291, 5.586, 23.024], [0.418, 2.579, 19.186], [6.671, 6.645, 20.864], [8.643, 5.854, 17.859], [3.475, 9.758, 14.32], [4.592, 2.751, 16.453], [8.114, 4.518, 12.256], [10.15, 1.049, 15.195], [4.6, 8.818, 14.359], [10.178, 0.43, 17.589], [3.319, 0.156, 15.58], [2.066, 9.181, 14.065], [0.01, 9.171, 14.934], [4.462, 1.904, 19.054], [3.697, 5.641, 12.846], [1.91, 5.246, 16.116], [8.761, 2.698, 13.987], [1.501, 1.998, 16.648], [3.635, 0.356, 13.142], [0.461, 5.064, 16.489], [0.032, 1.572, 16.607], [9.033, 7.383, 17.859], [2.416, 4.223, 14.979], [8.736, 4.053, 9.814], [6.135, 2.795, 16.653], [7.754, 4.7, 10.824], [6.523, 3.922, 17.635], [2.082, 6.482, 15.1], [7.821, 7.944, 18.642]]}, "structure_after_r2SCAN": {"cell_angstrom": [10.5, 10.5, 30.0], "elements": "O O O O Si O O Si Si Si O O Si O O O O Si Si O O O O O Si Si O Si O O O O O Si Si Si O Si Si Si Si O O O O O O Si O O O O O O O O O O Si Si Si O O Si O O Si O O O Si O O O Hf O O Hf O O O Hf O O Hf O Hf Hf O O O O Hf Hf Hf O O O Hf Hf O O O O O O O Hf Hf Hf Hf O O Hf Hf O O O O Hf O O Hf Hf O Hf O Hf O O O Hf O O O O O O Hf O O O O O O P O O O O O O O La O O P La O O O P P O O P P O O O", "tags": "01001011111001110110111010011010100000000111001001101010000100000110111021211212122221222112111221122222221111111222111112112112121212122222121111111111111111111111111111", "positions_angstrom": [[6.782, 2.084, 7.395], [10.391, 7.274, 12.596], [2.41, 1.189, 8.192], [6.141, 0.869, 5.155], [1.009, 6.386, 11.82], [6.708, 7.78, 6.424], [4.968, 7.819, 11.756], [0.228, 1.93, 10.804], [10.385, 4.522, 9.533], [6.346, 8.647, 11.634], [6.541, 3.974, 10.696], [4.824, 8.987, 5.276], [7.979, 6.825, 6.842], [4.999, 2.127, 11.846], [4.541, 6.093, 9.906], [9.329, 8.307, 10.516], [10.348, 5.186, 8.077], [2.526, 0.357, 9.629], [8.09, 7.655, 9.701], [9.706, 1.882, 7.798], [1.536, 0.973, 10.737], [7.651, 8.099, 12.45], [7.656, 6.157, 10.29], [5.014, 4.557, 7.592], [4.662, 0.53, 11.835], [10.426, 5.354, 6.462], [1.465, 5.712, 6.01], [2.991, 5.215, 13.583], [2.155, 9.337, 9.203], [2.702, 5.34, 8.287], [0.694, 3.166, 9.783], [10.083, 3.88, 5.905], [10.3, 2.498, 12.219], [9.359, 0.531, 8.632], [7.016, 2.098, 5.782], [4.957, 0.007, 5.883], [5.346, 5.989, 5.334], [6.513, 0.741, 8.252], [1.21, 9.049, 7.915], [5.143, 7.518, 5.943], [9.977, 2.309, 6.251], [6.766, 8.518, 10.032], [9.73, 7.86, 16.215], [0.312, 5.681, 10.563], [9.336, 6.486, 5.966], [7.905, 10.429, 8.27], [3.938, 0.241, 10.398], [2.366, 6.455, 7.16], [0.948, 1.643, 5.916], [6.044, 10.199, 11.906], [6.129, 1.495, 9.642], [7.331, 5.355, 7.031], [9.706, 9.701, 12.954], [8.602, 1.874, 5.442], [4.205, 3.494, 9.734], [1.222, 7.476, 7.706], [6.362, 3.542, 5.382], [3.753, 7.246, 6.806], [2.174, 0.802, 6.596], [3.99, 6.649, 11.328], [5.979, 4.816, 6.312], [10.334, 9.829, 8.191], [5.356, 10.391, 7.481], [4.13, 4.898, 8.908], [1.809, 9.721, 6.568], [2.407, 7.062, 11.309], [5.474, 2.752, 10.437], [3.577, 0.885, 5.776], [9.515, 1.022, 10.153], [1.486, 5.275, 12.943], [9.248, 8.419, 12.158], [8.545, 7.534, 8.161], [8.618, 5.343, 22.616], [7.098, 9.215, 19.73], [3.366, 6.462, 22.913], [3.19, 6.775, 20.705], [9.262, 4.103, 19.269], [10.368, 1.21, 22.914], [2.026, 9.456, 20.213], [8.616, 7.869, 22.424], [10.84, 6.584, 18.167], [5.116, 3.878, 24.013], [5.108, 2.622, 22.43], [6.866, 7.835, 24.376], [3.366, 1.213, 22.914], [10.187, 9.014, 19.522], [6.868, 6.461, 22.908], [5.116, 9.127, 24.011], [3.369, 5.028, 24.443], [10.324, 2.829, 16.587], [1.671, 4.94, 19.393], [1.613, 7.868, 22.427], [8.499, 7.96, 20.308], [4.03, 1.008, 16.917], [7.319, 5.22, 18.838], [6.87, 5.026, 24.436], [1.614, 2.619, 22.432], [10.505, 1.495, 20.829], [8.648, 2.475, 20.3], [6.867, 1.211, 22.913], [10.367, 2.583, 24.384], [3.364, 7.835, 24.382], [6.866, -0.225, 24.439], [3.368, -0.223, 24.44], [5.116, 0.096, 22.621], [8.616, 2.619, 22.429], [6.887, 3.746, 20.138], [10.798, 4.348, 18.007], [5.206, 2.624, 20.356], [2.026, 3.15, 20.457], [3.699, 9.238, 19.09], [8.838, 1.024, 18.984], [7.262, 1.191, 16.85], [1.616, 9.124, 24.011], [8.617, 9.123, 24.01], [10.367, -0.226, 24.441], [7.588, 2.886, 15.029], [3.603, 4.753, 17.074], [5.117, 9.881, 17.798], [0.613, 0.283, 19.201], [10.224, 6.693, 20.849], [8.617, 0.094, 22.622], [3.692, 5.777, 18.982], [6.872, 0.365, 18.707], [10.366, 7.832, 24.379], [1.304, 7.545, 20.081], [3.866, 4.076, 20.119], [8.618, 3.877, 24.009], [5.553, 5.979, 18.57], [10.366, 5.026, 24.438], [2.893, 7.628, 18.348], [1.617, 3.875, 24.016], [3.34, 1.635, 20.773], [6.866, 2.586, 24.381], [6.866, 1.304, 20.698], [1.617, 0.092, 22.621], [1.619, 5.341, 22.622], [3.365, 2.586, 24.386], [10.369, 6.46, 22.909], [5.108, 7.871, 22.427], [2.68, 0.201, 18.275], [5.116, 5.345, 22.622], [1.104, 2.506, 18.851], [7.325, 6.39, 20.588], [9.208, 5.371, 16.837], [3.725, 9.479, 14.191], [5.279, 2.34, 15.967], [8.337, 4.753, 12.302], [10.991, 1.342, 14.793], [4.985, 8.758, 14.262], [10.901, 0.388, 17.072], [3.343, -0.235, 15.493], [2.438, 8.701, 13.851], [0.463, 9.395, 14.79], [5.198, 1.675, 18.637], [4.088, 5.426, 12.442], [2.759, 4.899, 15.85], [9.584, 3.403, 14.083], [2.251, 2.067, 16.476], [3.736, 0.161, 13.096], [1.283, 4.886, 16.148], [0.786, 1.665, 16.27], [9.559, 6.82, 17.304], [3.052, 3.911, 14.606], [8.832, 4.064, 9.887], [6.79, 2.56, 16.296], [7.87, 4.741, 10.894], [6.958, 3.681, 17.342], [3.094, 6.181, 14.953], [8.4, 7.106, 18.321]]}, "run_times": ["melt and quench of 2 cells with the learned potential PET-MAD, 64 runs (170 atoms): 2,454 to 5,757 s each on 4 vCPUs (AMD EPYC, Intel Xeon).", "r²SCAN relaxation, 128 runs (170 atoms): 108 to 1,222 s each on 16 vCPUs (AMD EPYC, Intel Xeon).", "HSE06 single point, 4 runs (170 atoms): 408 to 921 s each on 16 vCPUs (AMD EPYC, Intel Xeon)."]}